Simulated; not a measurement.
{"formula": "MnTi3O8", "space_group": "P6_3mc", "property": "magnetic ordering temperature, exchange couplings and magnons", "method": {"name": "r²SCAN+U (U = 1.7 eV on Mn and 1.4 eV on Ti) fit to collinear orders' energies, with a classical Monte Carlo", "program": "The DFT code and UppASD 6.0.2", "known_error": "On oxides and fluorides with a U it was mostly too low, and came within a quarter of the measured ordering temperature for 7 of 9 in our first test but only 1 of 11 in a second, where it gave 0.1 to 2 times the measured one, and it was far too high for a ferromagnetic iodide."}, "notes": ["The couplings are from the energies of collinear orders, with the relaxed crystal held. 11 runs were made, in cells of up to 48 atoms. The k-meshes have 24 to 48 points.", "The Curie–Weiss temperature is much rougher than an ordering temperature, and can have the wrong sign where couplings compete.", "A coupling's neighbours are the number of such pairs that an atom of its first site has, on average.", "With the same couplings, quantum spins S would have mean-field and Curie–Weiss temperatures (S + 1)/S times as large as these classical ones.", "With a U the couplings and magnons may still be too strong. Classical spins order too low, which can hide that in the temperature.", "The remaining notes are on the crystal's structure and ground state.", "In our tests on oxides, the gap in r²SCAN with a U missed measured ones by 0.5 eV on average, and was about as often too wide as too narrow.", "r²SCAN+U can choose the wrong magnetic order, or give one to a crystal that really has none."], "values": {"curie_temperature_K": 14, "mean_field_temperature_K": 19, "curie_weiss_temperature_K": 19, "model_keeps_the_order": true, "magnon_bandwidth_meV": 6.8, "spin_wave_stiffness_meV_Å2": 14, "exchange_stiffness_pJ_per_m": 0.13, "mean_spins_with_what_they_induce_μB": {"Mn": 3.0}, "chief_couplings": [{"pair": "Mn–Mn", "distance_Å": 5.54, "neighbours": 6, "J_meV": 0.82}, {"pair": "Mn–Mn", "distance_Å": 5.91, "neighbours": 6, "J_meV": -0.04}, {"pair": "Mn–Mn", "distance_Å": 8.1, "neighbours": 6, "J_meV": 0.03}]}, "structure": {"cell": {"a": 5.908, "c": 8.728}, "sites": [["Mn", "2b", "1/3", "2/3", 0], ["Ti", "6c", 0.1667, 0.8333, 0.2766], ["O", "2a", 0, 0, 0.1702], ["O", "2b", "1/3", "2/3", 0.3876], ["O", "6c", 0.1738, 0.8262, 0.8774], ["O", "6c", 0.4726, 0.5274, 0.1381]], "relaxed_in": "r²SCAN+U (U = 1.7 eV on Mn and 1.4 eV on Ti)", "starting_structure": "a calculated one from the Alexandria database"}, "ground_state": {"method": "r²SCAN+U", "program": "dft", "energy_above_hull_meV_per_atom": 101, "magnetic_order": "ferromagnetic"}, "notes_on_the_results": {"notes": ["They are fitted to E = −Σ J e·e over pairs of unit vectors, so a positive J favours parallel spins. There are 4 couplings, out to 8.7 Å, which take in those of longer bonds. Of the couplings, 1 is too small to tell from none, and taken as none. The fit misses the energies by 0.01 meV per spin, where those energies span 5.1 meV per spin.", "All of one atom's couplings add up to: Mn +4.84 meV.", "In the model this order is stable against every small turn, so no spiral, canting or other order lies lower.", "The magnons are from linear spin-wave theory without anisotropy. Their stiffness is the geometric mean of three principal values that run from 9.4 to 32 meV Å²."]}, "run_times": {"this_property": ["r²SCAN+U single point, 2 runs (24 atoms, 48 k-points, spin-polarised): 16 to 18 s each on 4 vCPUs (AMD EPYC).", "r²SCAN+U single point, 9 runs (48 atoms, spin-polarised): from 15 s (32 k-points) to 31 s (24 k-points) on 16 vCPUs (AMD EPYC), summing to 3.3 min.", "UppASD, classical Heisenberg Monte Carlo temperature scan with the model's ground state and spin waves (2 spins and 18 couplings per cell, supercells of some thousands of spins): 25 s on 16 vCPUs (AMD EPYC).", "Together these used 62 vCPU-minutes."]}}